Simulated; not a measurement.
{"material": "amorphous Al₂SiO₅", "defect": "interstitial K", "method": "These results are calculated by density functional theory, in the hybrid HSE06 unless a key names another functional. The film is modelled by 6 periodic cells, with no surface, which were chosen from 8 for a low energy, a wide gap and few dangling bonds. First the learned potential PET-MAD-S 1.6 quenched them from the melt at about 70 K/ps, with springs to keep hot anions from pairing. r²SCAN then aged each by keeping whichever of over 100 local disturbances lowered it, and r²SCAN+rVV10 relaxed it to zero stress. Plain r²SCAN then relaxed its atoms once more. Each site is a random hollow of a cell. The film only relaxes about the defect, and isn't melted or annealed with it, so an impurity that was there during growth may be bonded otherwise. The search can move the defect by a bond or more, and to another place at each charge. Our plane-wave PAW DFT code relaxed each charge at fixed volume and spin, first in r²SCAN (500 eV) from distorted starts and from the neighbouring charges' structures, and then in HSE06 (450 eV) from the best of those, at the k-point (¼, ¼, ¼), with Γ too for the band edges. Spin–orbit coupling and zero-point motion are left out. Charged cells have Kumagai and Oba's correction, and vertical levels that of Gake et al., both in our own code, with the film's dielectric constants from perturbation theory in r²SCAN, at Γ in one to three of its cells.", "known_error": "In our tests, mostly on vacancies, H and main-group guests in oxides and nitrides, a site's thermodynamic level in HSE06 moved by 0.05 eV in VASP at the same structures (root mean square), by 0.2 in a cell four times as large, and by 0.2 with 60% more starts, which moved a mean of six sites by 0.1. Most hardly moved, and a few by 1 eV or more. Those starts moved HSE06's vertical levels by 0.4 eV, and formation energies in both HSE06 and r²SCAN by 0.2, apart from two sites in Si₃N₄. Where we compared them, HSE06's gaps of such cells lay from about 1.5 eV under measured ones (SiO₂ and AlN) to about 1 over (Nb₂O₅), so whether a level near an edge is in a real film's gap isn't settled.", "check_against_measurements": "In HSE06, eleven vertical levels in amorphous oxides were 0.9 eV from measured absorption, photoemission and detrapping energies (root mean square), which misses our bar of 0.6, though an absorption also has the attraction that these leave out. The error in a change was 1.2 eV, against 2.1 for predicting none. HSE06's thermodynamic levels in two silicate glasses failed against redox potentials in melts: under 80% of pairs were in order, and changes were worse than predicting none. A melt compensates each charge and these cells don't, and the errors follow the defect's charge, by about 1 eV for each unit.", "warnings": ["Some of these results are doubtful; see the notes after them."], "definitions": "A level is the Fermi level at which two relaxed charges are equal in energy, whatever barrier lies between them. A vertical level keeps the atoms of its first charge, and has no attraction between electron and hole. Each method's edges are its own highest filled and lowest empty levels of the same cell with nothing added. They can be tail states, and they and the film's own traps can lie on the miscoordinated atoms that a fast quench leaves. U is the level at which a charge gains an electron less that at which it loses one. It is given only at sites where every carrier is on or beside the defect, and the spin on the K changes in both steps with no bond between anions made or broken, so its mean needn't be the difference of the mean levels. A carrier counts as spread if under about half of it lies in a sphere of 15 atoms' volume. So small a cell can't hold a shallow, hydrogen-like state. A state with no unpaired electron is spin-restricted. Each method has its own state of each charge, which is the lowest that it found, except that one with a spread carrier has to be 0.7 eV lower to count, and one with a carrier trapped elsewhere 0.5 eV. Charges that weren't tried can be lower, as the film itself can trap further carriers. A bond is any contact within 0.45 Å of the covalent radii's sum that no third atom bridges at over 80°. Formation energies have the Fermi level at the method's own valence edge, and exchange atoms with bcc K. They leave out what the glass itself gained, where undoing the defect shows a gain. If the K held all the change, its formal valence would be the charge. An atom's spin or share is that in its Voronoi cell.", "charges_tried": ["+1", "0"], "site": "6 of 6", "place_angstrom": [2.23, 3.19, 3.28], "the_host_cells_atoms_by_number_of_bonds_in_r2scan": {"Al": {"4": 16, "5": 12}, "O": {"2": 30, "3": 40}, "Si": {"4": 14}}, "structure_before_relaxing_made_from_the_r2scan_host": {"lattice_angstrom": [[10.756, -0.027, -0.294], [-0.025, 11.6, -0.233], [-0.302, -0.238, 11.063]], "positions_angstrom": {"Al1": [3.7, 5.44, 9.63], "Al2": [6.23, 11.25, 5.33], "Al3": [1.6, 9.46, 2.93], "Al4": [10.2, 5.68, 7.86], "Al5": [1.47, 8.46, 7.43], "Al6": [0.37, 2.88, 9.09], "Al7": [8.28, 5.24, 5.98], "Al8": [6.31, 8.05, 1.37], "Al9": [2.16, 4.86, 0.36], "Al10": [10.16, 1.67, 4.22], "Al11": [3.55, 9.55, 9.63], "Al12": [0.6, 6.33, 2.18], "Al13": [4.52, 2.44, 5.74], "Al14": [3.62, 1.54, 2.77], "Al15": [4.08, 5.71, 5.46], "Al16": [8.96, 6.62, -0.29], "Al17": [0.92, 7.25, 9.82], "Al18": [1.61, 6.89, 4.69], "Al19": [8.89, 1.44, 1.36], "Al20": [6.4, 11.24, 2.11], "Al21": [2.3, 0.08, 4.79], "Al22": [10.54, 3.34, 0.12], "Al23": [7.59, 9.15, 4.2], "Al24": [10.59, 11.25, 8.12], "Al25": [3.98, 10.25, 1.8], "Al26": [8.38, 6.52, 2.61], "Al27": [1.57, 1.5, 6.78], "Al28": [7.94, 3.71, 8.82], "O29": [10.15, 5.16, 5.93], "O30": [2.06, 5.95, 10.19], "O31": [6.15, 1.55, 5.4], "O32": [7.86, 4.78, 10.47], "O33": [4.34, 1.95, 10.14], "O34": [0.55, 1.34, 8.21], "O35": [8.7, 1.38, 5.02], "O36": [0.85, 1.13, 5.23], "O37": [7.33, 5.46, 1.78], "O38": [0.73, 4.38, 8.18], "O39": [0.91, 10.24, 4.43], "O40": [10.05, 0.82, 2.66], "O41": [5.68, 9.67, 1.6], "O42": [4.01, 2.84, 1.74], "O43": [4.5, 1.97, 7.45], "O44": [2.85, 10.75, 3.15], "O45": [10.93, 9.98, 6.81], "O46": [7.53, 3.79, 5.47], "O47": [6.48, 8.93, 5.52], "O48": [2.91, 9.05, 6.61], "O49": [7.57, 0.45, 1.4], "O50": [0.72, 5.58, 3.87], "O51": [8.55, 4.98, 7.77], "O52": [9.98, 6.33, 9.64], "O53": [4.97, 8.73, 10.13], "O54": [4.62, 10.82, 5.7], "O55": [7.49, 8.03, 2.77], "O56": [8.89, 5.62, 3.96], "O57": [4.78, 0.3, 2.25], "O58": [3.07, 10.34, 0.15], "O59": [0.81, 10.67, 1.45], "O60": [1.17, 3.09, 10.63], "O61": [0.91, 8.56, 0.13], "O62": [3.37, 6.75, 4.04], "O63": [2.13, 3.08, 6.52], "O64": [3.39, 4.72, 8.12], "O65": [10.51, 1.47, 0.44], "O66": [7.72, 6.84, 6.01], "O67": [2.46, 0.01, 6.62], "O68": [9.64, 6.78, 1.37], "O69": [3.65, 4.31, 11.01], "O70": [7.4, 7.72, -0.21], "O71": [4.5, 4.09, 5.25], "O72": [9.25, 9.3, 4.67], "O73": [5.19, 6.23, 9.57], "O74": [7.98, 2.1, 7.43], "O75": [9.51, 3.05, 9.51], "O76": [3.52, 1.48, 4.55], "O77": [1.89, 1.41, 2.39], "O78": [8.84, 3.21, 1.08], "O79": [2.42, 6.11, 1.73], "O80": [3.88, 10.71, 8.41], "O81": [5.09, 6.79, 6.32], "O82": [6.61, 7.99, 8.13], "O83": [2.16, 8.56, 9.12], "O84": [0.73, 8.02, 5.75], "O85": [0.52, 7.11, 8.06], "O86": [2.28, 5.75, 6.07], "O87": [10.27, 3.33, 3.86], "O88": [9.01, 0.02, 8.82], "O89": [6.41, 0.77, 9.01], "O90": [6.9, 10.75, 3.74], "O91": [5.02, 6.96, 1.79], "O92": [0.49, 4.81, 1.18], "O93": [7.39, 11.21, 6.59], "O94": [6.25, 3.36, 8.94], "O95": [0.96, 7.85, 3.17], "O96": [6.31, 3.35, 0.64], "O97": [0.62, 10.74, 9.84], "O98": [3.12, 8.65, 2.15], "Si99": [3.58, 10.49, 6.85], "Si100": [-0.05, 9.46, 5.51], "Si101": [6.43, 7.64, 6.51], "Si102": [3.56, 7.09, 2.4], "Si103": [1.43, 10.06, -0.04], "Si104": [7.59, 4.28, 0.76], "Si105": [5.33, 2.02, 8.82], "Si106": [2.13, 4.52, 7.2], "Si107": [0.58, 0.71, 1.92], "Si108": [10.25, 4.82, 4.34], "Si109": [7.6, 2.24, 5.79], "Si110": [7.7, 0.53, 8.07], "Si111": [5.96, 7.61, 9.55], "Si112": [4.73, 3.16, 0.37], "K113": [2.23, 3.19, 3.28]}}, "gap_in_hse06_ev": 5.57, "gap_in_r2scan_ev": 4.43, "levels": [{"charges": "+1/0", "above_valence_edge_in_hse06_ev": 5.26, "below_conduction_edge_in_hse06_ev": 0.31, "above_valence_edge_in_r2scan_ev": 4.32, "notes_on_hse06": ["Here a carrier lies mainly on the film's atoms beyond the defect's first neighbours at charge 0, in a trap that the film has anyway or that the defect made."]}], "states_in_hse06": [{"charge": "+1", "unpaired_electrons": 0, "lowest_of_the_charges_tried_at_fermi_levels": "below 5.26 eV", "formation_energy_in_r2scan_ev": -4.24, "correction_included_in_hse06_ev": 0.44, "bonds_of_the_added_K": "O at 2.59, O at 2.66, O at 2.69, O at 2.71, O at 2.74, O at 2.75, O at 2.95, O at 3.01 Å", "unpaired_electrons_tried_in_either_method": [0], "starts": {"HSE06": 1, "r²SCAN": 7}, "largest_force_ev_per_angstrom": 0.017, "relaxed_positions_of_atoms_that_moved_over_0.15_angstrom": {"Al14": [3.65, 1.29, 2.7], "O57": [4.88, 0.19, 2.15], "O87": [10.44, 3.35, 3.94], "K113": [2.34, 3.75, 3.64]}}, {"charge": "0", "unpaired_electrons": 1, "carriers": "some trapped elsewhere in the film", "lowest_of_the_charges_tried_at_fermi_levels": "above 5.26 eV", "formation_energy_in_r2scan_ev": 0.09, "bonds_of_the_added_K": "O at 2.61, O at 2.69, O at 2.69, O at 2.70, O at 2.70, O at 2.74, O at 2.98, O at 3.04 Å", "atoms_with_most_spin": [{"atom": "Al19", "spin": 0.48, "from_the_added_atom_angstrom": 5.1, "bonds": "O at 1.70, O at 1.91, O at 2.00, O at 2.02 Å"}], "other_minima": [{"uncorrected_energy_over_this_in_hse06_ev": 0.46, "unpaired_electrons": 1, "carriers": "some spread over the cell"}], "unpaired_electrons_tried_in_either_method": [1], "starts": {"HSE06": 2, "r²SCAN": 13}, "largest_force_ev_per_angstrom": 0.026, "relaxed_positions_of_atoms_that_moved_over_0.15_angstrom": {"Al8": [6.38, 7.87, 1.44], "Al14": [3.67, 1.25, 2.68], "Al19": [8.76, 1.58, 1.76], "Al20": [6.53, 11.11, 2.04], "Al25": [4.08, 10.15, 1.74], "O35": [8.89, 1.33, 5.3], "O37": [7.29, 5.65, 1.63], "O40": [10.16, 0.56, 2.81], "O41": [5.76, 9.52, 1.58], "O42": [4.02, 2.68, 1.74], "O49": [7.72, 0.31, 1.35], "O53": [5.02, 8.83, 10.0], "O56": [8.82, 5.43, 3.87], "O57": [4.91, 0.16, 2.13], "O65": [10.42, 1.56, 0.64], "O66": [7.65, 6.77, 5.9], "O78": [8.78, 3.34, 1.03], "O87": [10.51, 3.32, 4.03], "K113": [2.33, 3.7, 3.64]}}], "notes_on_the_results": {"warnings": ["HSE06 often shares a hole between two O in silica, as at five of our six sites of Al there, where spin resonance finds it on one."]}}